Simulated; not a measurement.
{"formula": "RaCe2VO5", "space_group": "Immm", "property": "orbital make-up of the electronic states", "method": {"name": "r²SCAN+U (U = 1 eV on Ce and 1 eV on V), with Löwdin's projections of the states", "program": "dft", "known_error": "We haven't tested it with a U on an f shell, and without a U another choice of orbitals often changes a share by 10 to 60% of itself, and typically moves a centre by 0.1 eV, or by 0.3 for an early metal's d and 0.7 for a metal's p."}, "notes": ["The DFT code projects the states on free atoms' orbitals, made orthogonal by Löwdin's method, and our own script averages over energy, so counts and shares are approximate.", "A shell's centre is the mean energy of the middle 80% of its filled states, over all its element's atoms, and its marks are the means around their 10% and 90% points. Its count includes its share of the bonds, so a formally empty shell has one too.", "What a shell has below the lowest energy that is counted, as in the 2s bands of N, O and F, is left out, so its count can be short.", "Energies are from the valence-band top, and states are counted down to −12 eV. A shell may have gaps between its marks, so its centre is a mean and needn't be a level. Weight in a distant band can pull a mark far out, and the centre too.", "The U lowers the filled states of the shell that it acts on and raises the empty ones, so these figures depend on its size.", "The shares of the highest filled and the lowest empty state are means over any states that are degenerate with them. Those within 0.3 eV can differ, since a flatter band nearby can outweigh that state.", "The rest of the states lies in shells that aren't named, such as most elements' outer s, or in no orbital, as between the atoms. Most metals' empty p shells aren't projected on, so their neighbours' counts and shares take in part of that weight.", "The empty d shell of Ra is projected on for the shares, and not for the counts.", "The d shells of Ra and Ce are wide enough to take in part of the neighbours' states, so their weight in the filled states can be too high.", "These states are calculated without spin–orbit coupling, which would split Ce 4f.", "The remaining notes are on the crystal's structure and ground state.", "Nearly all the compounds of Ra from which the hull is built are copies of like elements' compounds, so a missing competing phase is likelier than usual.", "In our tests on oxides, the gap in r²SCAN with a U missed measured ones by 0.5 eV on average, and was about as often too wide as too narrow.", "r²SCAN+U can choose the wrong magnetic order, or give one to a crystal that really has none."], "caution": "The crystal's structure or ground state is in some doubt; see the notes after the results.", "structure": {"cell": {"a": 3.994, "b": 6.021, "c": 11.66}, "sites": [["Ra", "2a", 0, 0, 0], ["Ce", "4j", 0.5, 0, 0.2955], ["V", "2c", 0.5, 0.5, 0], ["O", "2d", 0.5, 0, 0.5], ["O", "8l", 0, 0.2353, 0.356]], "relaxed_in": "r²SCAN+U (U = 1 eV on Ce and 1 eV on V)", "starting_structure": "a guess, made by putting other elements into another crystal's structure, with its cell estimated from like compounds, by learned potentials and a fit to DFT's volumes"}, "values": {"filled_shells": {"Ce 5d": {"electrons_per_atom": 1.3, "centre_eV": -4.87, "lower_mark_eV": -5.8, "upper_mark_eV": -2.9}, "Ce 4f": {"electrons_per_atom": 1.2, "centre_eV": -0.64, "lower_mark_eV": -4.1, "upper_mark_eV": -0.1}, "V 3d": {"electrons_per_atom": 3.4, "centre_eV": -1.55, "lower_mark_eV": -5.3, "upper_mark_eV": -0.1}, "O 2p": {"electrons_per_atom": 4.9, "centre_eV": -4.45, "lower_mark_eV": -5.7, "upper_mark_eV": -3.4}}, "shares_within_0.3_eV_of_the_valence_band_top_percent": {"Ce 4f": 52, "V 3d": 36, "O 2p": 7, "Ce 5d": 2, "Ra 6d": 1, "the rest": 1}, "shares_within_0.3_eV_of_the_conduction_band_bottom_percent": {"Ce 5d": 38, "Ra 6d": 30, "Ce 4f": 14, "O 2p": 8, "V 3d": 5, "the rest": 5}, "shares_of_the_highest_filled_state_percent": {"Ce 4f": 60, "V 3d": 31, "O 2p": 7, "Ce 5d": 1, "the rest": 1}, "shares_of_the_lowest_empty_state_percent": {"Ra 6d": 37, "Ce 5d": 32, "Ce 4f": 16, "O 2p": 6, "V 3d": 4, "the rest": 5}}, "ground_state": {"method": "r²SCAN+U", "program": "dft", "energy_above_hull_meV_per_atom": 9, "magnetic_order": "antiferromagnetic"}, "notes_on_the_results": {"notes": ["The remaining notes are on the crystal's structure and ground state.", "The lowest calculated mixture of competing phases rests on the fitted energy of V, with which that metal's compounds are usually off by 0.1 eV for each of its atoms, and seldom by over 0.3. Alloys and other metal-rich compounds of V are left out in r²SCAN+U, and one of them might lower the mixture.", "The electrons with a U may settle in several states, and this is the lowest that a search found in this cell."]}, "run_times": {"this_property": ["r²SCAN+U single point with density of states, 2 runs (18 atoms, 144 k-points, 968-point k-mesh for the density of states, spin-polarised): 3.6 to 4.6 min each on 16 vCPUs (Intel Xeon).", "Of these, the runs added for the analysis of the shells (methods run: r²SCAN+U) used 74 vCPU-minutes.", "Of these, the runs added for the analysis of the band edges (methods run: r²SCAN+U) used 58 vCPU-minutes.", "A calculation may also rest on runs that weren't added for it."]}}